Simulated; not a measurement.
{"formula": "Am2AlH7", "space_group": "C2/c", "property": "Bader charges", "method": {"name": "r²SCAN, with Bader's analysis of the density", "program": "our DFT code", "known_error": "In our tests on over 100 crystals, our DFT code's and VASP's mean charges of an element differed by 0.01 e in the median, and by about 0.3 e at most, in perchlorates, where our DFT code's match a calculation with all the electrons."}, "notes": ["Sites are numbered by element in the order of the structure's list, and are given only where an element's atoms differ by 0.05 e or more.", "A Bader charge is not an oxidation state: in a salt it's usually smaller, and in an alloy it also counts how the atoms share the space.", "Our own script averages the atoms' charges, and gives any maximum of the density on a bond between two like atoms of a non-metal or metalloid to those atoms.", "The values leave out spin–orbit coupling.", "The remaining notes are on the crystal's structure and ground state.", "Nearly all the compounds of Am from which the hull is built are copies of like elements' compounds, so a missing competing phase is likelier than usual.", "A partly filled 5f shell has several states in r²SCAN, and a calculation can end in one that is up to 0.1 eV per atom above the lowest, with another gap and another ranking of the magnetic orders. In our tests, r²SCAN's volumes for metals with moments on americium ran from 4 to 15% too large. In our tests against measurement, r²SCAN bound trivalent americium too weakly, by about 0.8 eV for each Am atom, and tetravalent by 0.4. So it can make americium divalent where it really isn't.", "The ground state's moments on americium are the spins alone, without the orbital moments that spin–orbit coupling brings. In trivalent americium, the usual kind, the orbital moment cancels the spin, so americium may really have no moment.", "r²SCAN puts the filled 5f levels of americium too high and the empty ones too low, so the real gap may be much wider than r²SCAN's.", "r²SCAN can choose the wrong magnetic order, or give one to a crystal that really has none."], "caution": "The crystal's structure or ground state is in some doubt; see the notes after the results.", "values": {"mean_charges_e": {"Am": 1.39, "Al": 2.32, "H": -0.73}, "charges_of_unlike_sites_e": {"H1": -0.65, "H2": -0.75, "H3": -0.73, "H4": -0.73, "H5": -0.74, "H6": -0.76, "H7": -0.75}, "mean_basin_volumes_Å3": {"Am": 21.5, "Al": 4.4, "H": 8.5}}, "structure": {"cell": {"a": 13.177, "b": 9.418, "c": 7.669, "beta": 115.82}, "sites": [["Am", "8f", 0.0933, 0.1751, 0.0174], ["Am", "8f", 0.1339, 0.4316, 0.4772], ["Al", "8f", 0.1724, 0.1478, 0.6864], ["H", "8f", 0.0606, 0.4, 0.1294], ["H", "8f", 0.0708, 0.0384, 0.6994], ["H", "8f", 0.0814, 0.1836, 0.4461], ["H", "8f", 0.0921, 0.2944, 0.7247], ["H", "8f", 0.2323, 0.2348, 0.3354], ["H", "8f", 0.2407, 0.0002, 0.6605], ["H", "8f", 0.2447, 0.3558, 0.0689]], "relaxed_in": "r²SCAN", "starting_structure": "a guess, made by putting other elements into another crystal's structure, with its cell estimated from like compounds, by learned potentials and a fit to DFT's volumes"}, "ground_state": {"method": "r²SCAN", "program": "our DFT code", "energy_above_hull_meV_per_atom": 0, "magnetic_order": "ferromagnetic"}, "notes_on_the_results": {"notes": ["The remaining notes are on the crystal's structure and ground state.", "The gap depends on the magnetic order: on the k-points of the final runs in r²SCAN, an order with opposed spins at +18.6 meV per Am has a gap of about 0.4 eV, where the given order has none."]}, "run_times": {"this_property": ["Our DFT code, r²SCAN single point with Bader charges (40 atoms, 240 k-points, spin-polarised): 4.8 min on 16 vCPUs (Intel Xeon)."]}}